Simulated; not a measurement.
{"formula": "Rb2AgGdCl6", "space_group": "Fm-3m", "property": "orbital make-up of the electronic states", "method": {"name": "r²SCAN+rVV10, with Löwdin's projections of the states", "program": "our DFT code", "known_error": "In our tests on 61 crystals, our DFT code and VASP agreed within 0.05 eV on a centre and 1 point on a share nine times in ten, but another choice of orbitals often changes a share by 10 to 60% of itself, and typically moves a centre by 0.1 eV, or by 0.3 for an early metal's d and 0.7 for a metal's p."}, "notes": ["Our DFT code projects the states on free atoms' orbitals, made orthogonal by Löwdin's method, and our own script averages over energy, so counts and shares are approximate.", "A shell's centre is the mean energy of the middle 80% of its filled states, over all its element's atoms, and its marks are the means around their 10% and 90% points. Its count includes its share of the bonds, so a formally empty shell has one too.", "r²SCAN puts Gd's filled 4f states about 3 eV too high, and its empty ones too low.", "Energies are from the valence-band top, and states are counted down to −12 eV, or −17 for Rb 4p, Gd 5d and Cl 3p. A shell may have gaps between its marks, so its centre is a mean and needn't be a level. Weight in a distant band can pull a mark far out, and the centre too.", "The shares of the highest filled and the lowest empty state are means over any states that are degenerate with them. Those within 0.3 eV can differ, since a flatter band nearby can outweigh that state.", "The rest of the states lies in shells that aren't named, such as most elements' outer s, or in no orbital, as between the atoms. Most metals' empty p shells aren't projected on, so their neighbours' counts and shares take in part of that weight.", "The d shell of Gd is wide enough to take in part of the neighbours' states, so its weight in the filled states can be too high.", "These states are calculated without spin–orbit coupling, which would split Gd 4f and Rb 4p.", "The remaining notes are on the crystal's structure and ground state.", "The gap of a halide in r²SCAN+rVV10 is typically 25 to 35% too narrow, by our tests.", "r²SCAN+rVV10 can choose the wrong magnetic order, or give one to a crystal that really has none."], "caution": "The crystal's structure or ground state is in some doubt; see the notes after the results.", "structure": {"cell": {"a": 10.606}, "sites": [["Rb", "8c", 0.25, 0.25, 0.25], ["Ag", "4a", 0, 0, 0], ["Gd", "4b", 0.5, 0.5, 0.5], ["Cl", "24e", 0.2515, 0, 0]], "relaxed_in": "r²SCAN+rVV10", "starting_structure": "a calculated one from the Materials Project"}, "values": {"filled_shells": {"Rb 4p": {"electrons_per_atom": 6.0, "centre_eV": -10.12, "lower_mark_eV": -10.2, "upper_mark_eV": -10.1}, "Ag 4d": {"electrons_per_atom": 9.9, "centre_eV": -1.62, "lower_mark_eV": -3.5, "upper_mark_eV": -0.3}, "Gd 5d": {"electrons_per_atom": 1.7, "centre_eV": null, "lower_mark_eV": null, "upper_mark_eV": -1.7}, "Gd 4f": {"electrons_per_atom": 7.1, "centre_eV": -3.96, "lower_mark_eV": -4.1, "upper_mark_eV": -3.5}, "Cl 3p": {"electrons_per_atom": 5.6, "centre_eV": -2.5, "lower_mark_eV": -3.8, "upper_mark_eV": -1.3}}, "shares_within_0.3_eV_of_the_valence_band_top_percent": {"Ag 4d": 55, "Cl 3p": 39, "Gd 5d": 1, "Gd 4f": 1, "the rest": 3}, "shares_within_0.3_eV_of_the_conduction_band_bottom_percent": {"Gd 4f": 97, "Cl 3p": 1, "the rest": 1}, "shares_of_the_highest_filled_state_percent": {"Ag 4d": 52, "Cl 3p": 45, "Gd 4f": 1, "the rest": 2}, "shares_of_the_lowest_empty_state_percent": {"Gd 4f": 98, "the rest": 2}, "other_spins_edge_below_the_valence_band_top_eV": 0.05, "other_spins_edge_above_the_conduction_band_bottom_eV": 0.92, "top_and_bottom_have_opposite_spins": true}, "ground_state": {"method": "r²SCAN+rVV10", "program": "our DFT code", "energy_above_hull_meV_per_atom": 42, "magnetic_order": "ferromagnetic", "kind_of_order_is_decided_in_this_method": false}, "notes_on_the_results": {"notes": ["Part of Gd 5d lies far down, among the s bands, which pull its lower mark down to −14.7 eV, and can pull its centre too, which comes out at −4.78 eV, so neither is given as a value.", "The highest energy at which Rb 4p holds most of the states is −10.06 eV, and the next band begins 5.40 eV above that.", "The remaining notes are on the crystal's structure and ground state.", "The magnetic order is undecided, since the lowest states are too close to rank with confidence. The spins lie 7.5 Å or more apart and hardly couple, so they would be paramagnetic at all but the lowest temperatures."]}, "run_times": {"this_property": ["Our DFT code, r²SCAN+rVV10 single point with density of states (10 atoms, 4×4×4 k-mesh, 9×9×9 k-mesh for the density of states, spin-polarised): 26 s on 16 vCPUs (Intel Xeon)."]}}